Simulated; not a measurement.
{"formula": "C12H10Br2N2", "space_group": "P2_1/c", "property": "band gap under pressure", "method": {"name": "r²SCAN+rVV10, from cells of slightly less and more volume with the shape and atoms relaxed, at 0 K", "program": "dft", "known_error": "In our tests of r²SCAN on nine mostly stiff crystals without moments, the gap's dE/d ln V was on average 1.0 eV from the measured one and its dE/dP 7 meV per GPa, though a soft crystal's error per GPa can be many times that."}, "notes": ["Its molecules, chains or layers are only weakly bound to one another, so the modulus, and any slope per GPa, is rough.", "The remaining notes are on the crystal's structure and ground state.", "In a crystal of molecules, the gap in r²SCAN+rVV10 was typically 35 to 45% narrower than by G₀W₀ in our tests."], "structure": {"cell": {"a": 11.955, "b": 4.304, "c": 10.873, "beta": 93.65}, "sites": [["C", "4e", 0.0527, 0.0183, 0.4684], ["C", "4e", 0.0568, 0.2086, 0.3647], ["C", "4e", 0.1565, 0.2676, 0.8071], ["C", "4e", 0.2376, 0.6176, 0.9588], ["C", "4e", 0.2488, 0.065, 0.3543], ["C", "4e", 0.3328, 0.6937, 0.5121], ["H", "4e", 0.0178, 0.667, 0.6682], ["H", "4e", 0.1625, 0.1206, 0.7266], ["H", "4e", 0.3044, 0.4872, 0.5579], ["H", "4e", 0.3283, 0.075, 0.3119], ["H", "4e", 0.3948, 0.6396, 0.4462], ["N", "4e", 0.1421, 0.6392, 0.0153], ["Br", "4e", 0.4189, 0.5738, 0.1454]], "relaxed_in": "r²SCAN+rVV10", "starting_structure": "a measured one from the Crystallography Open Database"}, "values": {"gap_slope_with_pressure_meV_per_GPa": -133, "gap_slope_with_log_volume_eV": 1.65, "least_direct_gap_slope_with_log_volume_eV": 1.65, "hydrostatic_bulk_modulus_GPa": 12.4}, "ground_state": {"method": "r²SCAN+rVV10", "program": "dft", "energy_above_hull_meV_per_atom": 289, "band_gap_eV": 3.13, "magnetic_order": "none"}, "notes_on_the_results": {"notes": ["With 2% less and more volume (steps of 0.02 in ln V), and the shape and atoms relaxed, the pressure changes by +0.27 and −0.23 GPa, which is a bulk modulus of 12.4 GPa. Each 1% of volume changes a by 0.17%, b by 0.58% and c by 0.26%, and the angles too.", "The r²SCAN+rVV10 gap changes by −33 meV when squeezed and by +33 meV when stretched, so dE/d ln V is 1.65 eV and dE/dP is −132.9 meV per GPa.", "The gap stays direct, so the least direct gap has nearly the same slope."]}, "run_times": {"this_property": ["r²SCAN+rVV10 relaxation in a fixed cell, 9 runs (52 atoms, 84 k-points): from 28 s (1 step) to 2.5 min (7 steps) on 16 vCPUs (Intel Xeon), summing to 11 min.", "r²SCAN+rVV10 single point with band energies, 3 runs (52 atoms, 20 k-points, bands at 33 k-points): 11 to 29 s each on 16 vCPUs (Intel Xeon), summing to 54 s.", "Together these used 3.1 vCPU-hours."]}}